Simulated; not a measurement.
{"formula": "SrMg2Bi2", "space_group": "P-3m1", "property": "point defect", "of": {"defect": "O on Bi's site"}, "method": {"name": "HSE06 supercell at one k-point, with the atoms held where r²SCAN+rVV10 left them after a search in PBEsol, and corrected for its size", "program": "VASP 6.6.1, with our DFT code for the band gap and the permittivities, and pydefect 0.10.1 for the correction"}, "notes": ["Charges from +1 to −1 were calculated, in a supercell of 50 atoms whose images lie 11.5 Å apart. There, at one mean-value k-point, away from Γ, VASP relaxed eleven defect structures with PBEsol, and then, with r²SCAN+rVV10, the best at each charge that the defect held. A relaxation stops, often at its first step in the second functional, once it is predicted to gain under 4 meV more in the first or 8 meV in the second, and that gain is counted. One that runs out of steps may have up to 50 meV left. The size correction (after Kumagai and Oba) uses a static permittivity of 15.0 to 16.3 by axis.", "Only the nearest neighbours are listed, so longer bonds may be left out.", "The remaining notes are on the crystal's structure and ground state.", "The ground state's two gaps alone don't show whether spin–orbit coupling has inverted the bands.", "Without spin–orbit coupling, the gap in r²SCAN+rVV10 of a compound of Pb, Bi or Po can be far wider than the real one, as it is in PbTe and Bi₂Te₃.", "With spin–orbit coupling a gap in r²SCAN+rVV10 is usually too narrow, unless the bands are inverted, so it needn't be nearer the real one than the gap without."], "values": {"host_band_gap_eV": 1.13, "stable_charges": [1, 0, -1], "transition_levels": [{"charges": "+1/0", "above_valence_band_eV": 0.67, "below_conduction_band_eV": 0.46}, {"charges": "0/-1", "above_valence_band_eV": 0.99, "below_conduction_band_eV": 0.13}]}, "structure": {"cell": {"a": 4.798, "c": 7.936}, "sites": [["Sr", "1a", 0, 0, 0], ["Mg", "2d", "1/3", "2/3", 0.3742], ["Bi", "2d", "1/3", "2/3", 0.7467]], "relaxed_in": "r²SCAN+rVV10", "starting_structure": "a calculated one from the Materials Project"}, "ground_state": {"method": "r²SCAN+rVV10", "program": "our DFT code", "energy_above_hull_meV_per_atom": 0, "magnetic_order": "none"}, "notes_on_the_results": {"notes": ["VASP then ran HSE06 on three of the defect's structures and on the perfect cell, with the atoms held. Those are the states that were stable in r²SCAN or might become so, and the hybrid hasn't tested any other charge. The valence-band top is the perfect cell's highest level, moved by r²SCAN's step from its k-point to the true top, and the gap of 1.1 eV is HSE06's by our DFT code. These values leave out spin–orbit coupling, which narrows the ground state's gap by 0.57 eV.", "As the Fermi level rises through the gap, the defect's charge goes from +1 to 0, then −1. (+1/0) lies 0.67 eV above the valence-band top and 0.46 eV below the conduction-band bottom. (0/−1) lies 0.99 eV above the valence-band top and 0.13 eV below the conduction-band bottom.", "Counting from the valence-band top, the study from r²SCAN+rVV10's energies, in the same gap, has (+1/0) at 0.62 eV; (0/−1) at 1.03 eV.", "At a charge of +1, it has 4 Mg at 2.05 to 2.12 Å, where Bi had 4 Mg at 2.94 Å and 3 Sr at 3.42 Å (of which 3 Sr are now 4.48 Å away), and lies 1.2 Å off the site. At a charge of 0, with one unpaired electron and 48% of the atoms' spin on one O, three Sr and two Bi, it has 4 Mg at 2.00 to 2.06 Å, where Bi had 4 Mg at 2.94 Å and 3 Sr at 3.42 Å (of which 3 Sr are now 4.44 Å away), and lies 1.3 Å off the site, and 3 Mg atoms have moved 0.7 to 0.8 Å towards the defect's site. At a charge of −1, it has 4 Mg at 1.97 to 2.03 Å, where Bi had 4 Mg at 2.94 Å and 3 Sr at 3.42 Å (of which 3 Sr are now 4.42 to 4.55 Å away), and lies 1.4 Å off the site, and 2 Mg atoms have moved 0.9 Å towards the defect's site."], "on_the_method": {"known_error": "Twenty donors' levels were 0.13 eV from measured ones on average, but the eight deeper than 0.1 eV were 0.3 off and the worst 1.2."}}, "run_times": {"this_property": ["Our DFT code, r²SCAN single point, 2 runs (5 atoms): 4 s (75 k-points) and 8 s (288 k-points) on 4 vCPUs (AMD EPYC).", "Our DFT code, r²SCAN single point with band energies, 2 runs (5 atoms, 75 k-points): 6 s (bands at 19 k-points) and 8 s (bands at 68 k-points) on 4 vCPUs (AMD EPYC).", "Our DFT code, HSE06 single point with band energies (5 atoms, 144 k-points, bands at 1 k-point): 36 s on 16 vCPUs (AMD EPYC).", "Our DFT code, r²SCAN single point with band energies (5 atoms, 144 k-points, bands at 4 k-points): 7 s on 4 vCPUs (AMD EPYC).", "Our DFT code, r²SCAN DFPT Γ-point phonons, permittivity and Born charges with their ground state (5 atoms, 196 k-points, 847-point k-mesh for the density and further k-points of its own for the field's response): 48 s on 16 vCPUs (AMD EPYC).", "pydefect, finite-size charge corrections, 12 runs: 2 s each on 4 vCPUs (AMD EPYC), summing to 24 s.", "Its runs, timed or not, include those on the perfect crystal, and the semilocal search for the defect's structures."]}}